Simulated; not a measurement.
{"material": "amorphous As₄₂Se₅₈", "family": "selector and phase-change alloys", "design": {"base": "Se", "second": "As", "second_percent": 42, "third": null, "third_percent": 0, "fourth": null, "fourth_percent": 0}, "nominal_atomic_percent": {"As": 42.0, "Se": 58.0}, "method": "One cell of this glass, which learned potentials quenched from the melt and DFT then relaxed. One cell's values scatter about the glass's. The melts were cooled under a load, which was chosen to bring six trial glasses near their measured densities. So fast a quench leaves more disorder than a real glass has, and the composition may really crystallise or unmix. VASP then calculated the cells in r²SCAN+rVV10 at one k-point, without spin. A cell counts as relaxed if no force is over 0.15 eV/Å. A learned potential proposes how the ions follow a strain or a field, and directions in which it slides are pinned. That can leave one cell's modulus a fifth too high. The moduli are Voigt's averages, an upper bound. Neighbours are counted within 0.4 Å of the sum of their covalent radii but not across four-membered rings, and their means are over the atoms. The mean bond length averages each kind of bond's median. The formation energy is from the elements' crystals and molecules, whose runs had their own cutoff and k-meshes, with no correction. The electrons' responses are plain r²SCAN's. The spectrum is of independent electrons on a finer mesh, with the empty bands raised by HSE06's shift. Tauc's line is fitted where α is 100,000 to 400,000 per cm. The index is at 1550 nm, from that spectrum alone. The index leaves out the defects' absorption, below the Tauc gap or under 0.25 eV in r²SCAN. A nearly gapless cell's index can be a fifth from the others'.", "check_against_measurements": {"summary": "Against measurements on chalcogenide films and glasses, this method's mean error, and its root-mean-square error in a change, were: density 3% low and 4% (32 cases, and 1 with no value); Young's modulus 14% low and 20% (32 cases); index 7% high and 11% (18 cases); dielectric constant κ 4% high and 24% (8 cases, and 2 with no value); Tauc gap 22% low and 29% (27 cases). Over amorphous materials of all sorts, they were 1% high and 2% for 50 bond lengths, and 1% high and 13% for 53 coordination numbers. Between like materials the Tauc gap did no better than predicting no change. There were too few cases to judge dielectric constant κ. No formation energy or thermal conductivity was compared.", "properties": {"density": {"bar": "met", "least_change_taken_as_resolved": "10%"}, "Young's modulus": {"bar": "missed, with an error in a change of 20%, against a bar of 13% and 44% for predicting no change", "least_change_taken_as_resolved": "22%"}, "refractive index": {"bar": "missed, with an error in a change of 11%, against a bar of 3.5% and 22% for predicting no change", "least_change_taken_as_resolved": "13%"}, "mean bond length": {"bar": "missed, with an error in a change of 2.7% among films, against a bar of 2% and 22% for predicting no change", "least_change_taken_as_resolved": "4%"}, "mean coordination number": {"bar": "missed, with an error in a change of 13% (15% among films), against a bar of 10% and 69% for predicting no change", "least_change_taken_as_resolved": "17%"}}, "failed": {"Tauc gap, between like materials": "an error in a change of 29%, against a bar of 9% and 24% for predicting no change"}}, "atoms_in_the_cell": {"As": 42, "Se": 58}, "density_g_per_cm3": 4.422, "youngs_modulus_gpa": 16.227, "mean_coordination": 2.42, "mean_bond_length_angstrom": 2.434, "formation_energy_ev_per_atom": -0.033, "bulk_modulus_gpa": 13.68, "shear_modulus_gpa": 6.23, "failures": [], "structure_from_the_learned_potential": {"cubic_cell_side_angstrom": 14.227, "positions_angstrom": {"As": [[6.899, 9.222, 2.232], [4.462, 3.958, 12.047], [12.88, 3.229, 4.547], [13.538, 6.277, 11.089], [5.125, 3.749, 5.249], [1.036, 0.394, 1.229], [13.488, 7.496, 0.424], [9.368, 4.379, 4.221], [10.615, 11.491, 6.398], [7.434, 8.274, 9.991], [0.93, 10.301, 5.154], [1.977, 8.603, 12.124], [6.348, 1.147, 10.493], [7.757, 12.851, 8.237], [3.96, 13.319, 13.406], [4.773, 6.866, 7.186], [9.063, 12.068, 1.626], [5.337, 12.048, 2.031], [9.556, 6.936, 10.286], [12.162, 10.579, 0.922], [10.981, 8.98, 10.528], [9.888, 0.533, 9.648], [8.044, 6.856, 13.658], [9.765, 1.384, 1.995], [5.482, 3.794, 8.695], [1.064, 11.913, 10.528], [7.253, 7.025, 5.012], [7.672, 10.119, 5.663], [2.061, 8.116, 5.356], [4.283, 6.621, 2.994], [12.461, 3.051, 9.019], [12.849, 7.93, 4.013], [7.566, 2.944, 13.683], [12.412, 12.495, 7.828], [0.62, 12.235, 13.001], [10.211, 1.597, 6.455], [12.165, 13.983, 13.638], [2.85, 3.586, 1.169], [1.249, 1.623, 7.262], [10.546, 10.498, 2.876], [4.723, 0.274, 4.718], [3.053, 13.015, 5.939]], "Se": [[5.193, 6.051, 9.433], [2.752, 11.49, 4.122], [1.627, 6.67, 10.681], [8.307, 10.103, 0.386], [14.157, 4.012, 10.398], [10.948, 11.863, 13.475], [4.57, 12.914, 11.097], [13.816, 1.007, 8.912], [11.219, 12.727, 9.924], [8.296, 14.141, 11.348], [11.269, 8.454, 0.194], [0.247, 3.621, 6.336], [3.34, 2.224, 4.698], [4.279, 14.205, 2.379], [0.318, 9.357, 3.005], [2.271, 5.814, 1.946], [6.56, 5.065, 0.091], [2.631, 13.694, 10.034], [6.257, 11.235, 7.256], [8.469, 7.537, 2.973], [2.68, 10.196, 10.425], [11.226, 4.507, 5.783], [11.11, 2.205, 10.862], [11.826, 8.561, 8.305], [6.47, 7.94, 12.135], [1.103, 0.451, 13.048], [2.601, 11.397, 14.051], [11.983, 0.998, 4.979], [3.711, 2.805, 10.016], [7.412, 3.305, 10.073], [12.934, 6.093, 2.522], [13.313, 5.48, 13.395], [8.4, 2.311, 5.028], [8.9, 10.205, 10.246], [2.908, 8.325, 7.614], [0.924, 14.13, 5.572], [9.506, 5.581, 12.221], [6.201, 0.382, 8.063], [5.681, 8.923, 4.897], [10.26, 5.617, 8.593], [5.694, 4.643, 3.044], [10.511, 3.691, 2.214], [2.296, 3.866, 13.046], [6.088, 12.36, 13.975], [13.974, 9.258, 12.379], [7.425, 1.738, 1.548], [9.135, 13.467, 6.154], [0.617, 2.745, 1.646], [7.332, 12.467, 3.324], [11.857, 11.864, 4.396], [5.162, 7.923, 1.098], [13.371, 10.361, 8.411], [5.378, 2.03, 13.242], [10.536, 1.507, 13.95], [8.596, 8.13, 6.714], [12.967, 13.841, 1.665], [3.4, 5.126, 6.224], [14.165, 7.114, 5.912]]}}, "structure_relaxed_by_dft": {"cubic_cell_side_angstrom": 14.263, "positions_angstrom": {"As": [[6.886, 9.233, 2.225], [4.257, 3.839, 11.997], [13.233, 2.918, 4.944], [13.627, 5.997, 11.122], [5.156, 3.914, 5.173], [0.874, 0.32, 1.802], [13.497, 7.566, 0.215], [10.518, 5.041, 3.575], [10.392, 11.392, 6.394], [7.298, 8.351, 9.686], [0.971, 10.407, 5.259], [1.974, 8.398, 12.219], [6.26, 1.027, 10.308], [7.443, 12.743, 8.153], [4.367, 13.268, 12.972], [4.972, 6.919, 7.286], [9.138, 12.014, 1.558], [5.657, 12.327, 1.73], [9.456, 7.083, 10.125], [12.209, 10.504, 1.119], [10.832, 9.179, 10.447], [9.92, 0.607, 9.516], [7.858, 7.052, 13.442], [9.677, 1.551, 2.193], [5.436, 3.758, 8.629], [0.906, 11.898, 11.184], [7.304, 6.837, 4.911], [7.427, 10.078, 5.573], [2.139, 8.234, 5.574], [3.946, 6.767, 2.729], [12.614, 2.759, 9.17], [12.854, 7.905, 4.51], [7.518, 3.182, 13.676], [12.225, 12.472, 7.71], [1.183, 11.877, 13.712], [10.072, 2.897, 6.58], [12.148, 14.132, 13.921], [2.812, 3.488, 1.072], [1.382, 1.393, 7.45], [10.497, 10.484, 2.959], [4.756, 0.276, 4.592], [2.968, 13.135, 5.788]], "Se": [[5.278, 5.957, 9.541], [2.72, 11.551, 4.02], [1.742, 6.394, 10.874], [8.166, 10.119, 0.341], [14.255, 3.701, 10.635], [11.363, 11.839, 13.517], [4.684, 12.518, 10.695], [14.0, 0.75, 9.127], [11.116, 12.765, 9.82], [8.276, 14.17, 11.115], [11.236, 8.453, 0.278], [0.476, 3.506, 6.782], [3.414, 2.255, 4.807], [4.244, 14.245, 2.272], [0.203, 9.225, 3.267], [2.266, 5.863, 1.221], [6.356, 5.26, 14.101], [2.554, 13.484, 10.279], [5.941, 11.058, 7.17], [8.433, 7.451, 2.834], [2.178, 10.023, 10.434], [11.705, 4.67, 5.783], [11.199, 2.025, 10.989], [11.967, 8.612, 8.399], [6.384, 8.272, 11.904], [1.286, 0.027, 13.702], [3.501, 11.233, 13.983], [11.73, 1.221, 5.757], [3.672, 2.677, 9.909], [7.337, 3.177, 10.004], [12.897, 6.02, 3.026], [13.265, 5.401, 13.456], [8.655, 3.279, 4.783], [8.787, 10.295, 9.775], [3.113, 8.376, 7.791], [0.826, 0.035, 5.498], [9.249, 5.7, 12.009], [6.098, 0.434, 7.879], [5.589, 8.617, 4.801], [10.448, 5.772, 8.576], [5.499, 4.914, 2.962], [11.185, 3.47, 1.941], [2.163, 3.242, 13.03], [6.572, 13.19, 13.899], [13.907, 8.901, 12.477], [7.476, 2.372, 1.721], [8.955, 13.351, 6.367], [0.58, 2.74, 1.713], [7.504, 12.763, 3.22], [11.601, 12.056, 4.429], [5.093, 8.103, 0.983], [13.411, 10.505, 8.442], [5.393, 2.09, 13.269], [9.999, 0.97, 14.124], [8.605, 8.154, 6.531], [12.739, 14.027, 1.985], [3.496, 5.292, 6.248], [0.083, 7.166, 6.295]]}}, "run_times": ["melt and quench on a learned NEP in LAMMPS, and an anneal on PET-MAD-S 1.6, 6 runs (100 atoms): 888 to 1,124 s each on 4 vCPUs (AMD EPYC).", "r²SCAN+rVV10 relaxation in VASP, 6 runs (100 atoms): 421 to 1,411 s each on 16 vCPUs (AMD EPYC, Intel Xeon).", "r²SCAN response to a field in VASP, 3 runs (100 atoms): 1,342 to 3,246 s each on 16 vCPUs (AMD EPYC).", "r²SCAN+rVV10 force constants in VASP, 3 runs (100 atoms): 529 to 800 s each on 16 vCPUs (AMD EPYC).", "r²SCAN+rVV10 elastic constants in VASP, 6 runs (100 atoms): 658 to 984 s each on 16 vCPUs (AMD EPYC, Intel Xeon).", "HSE06 levels in VASP, 4 runs (100 atoms): 150 to 220 s each on 16 vCPUs (AMD EPYC).", "r²SCAN optical spectrum in VASP, 4 runs (100 atoms): 362 to 926 s each on 16 vCPUs (AMD EPYC, Intel Xeon).", "r²SCAN response to a field in VASP, with no result: 5,145 s on 16 vCPUs (AMD EPYC)."]}